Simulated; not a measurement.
{"formula": "ScRu2", "space_group": "P6_3/mmc", "property": "Bader charges", "method": {"name": "r²SCAN, with Bader's analysis of the density", "program": "our DFT code", "known_error": "In our tests on over 100 crystals, our DFT code's and VASP's mean charges of an element differed by 0.01 e in the median, and by about 0.3 e at most, in perchlorates, where our DFT code's match a calculation with all the electrons."}, "notes": ["A Bader charge is not an oxidation state: in a salt it's usually smaller, and in an alloy it also counts how the atoms share the space.", "Our own script averages the atoms' charges, and gives any maximum of the density on a bond between two like atoms of a non-metal or metalloid to those atoms.", "Electrons between the atoms, as in an electride, count as an atom's unless the density has a maximum there."], "values": {"mean_charges_e": {"Sc": 1.59, "Ru": -0.8}, "mean_basin_volumes_Å3": {"Sc": 10.7, "Ru": 18.8}}, "structure": {"cell": {"a": 5.096, "c": 8.607}, "sites": [["Sc", "4f", "1/3", "2/3", 0.0682], ["Ru", "2a", 0, 0, 0], ["Ru", "6h", 0.828, 0.656, 0.25]], "relaxed_in": "r²SCAN", "starting_structure": "a calculated one from the Materials Project"}, "ground_state": {"method": "r²SCAN", "program": "our DFT code", "energy_above_hull_meV_per_atom": 0, "magnetic_order": "none"}, "run_times": {"this_property": ["Our DFT code, r²SCAN single point with Bader charges (12 atoms, 600 k-points): 25 s on 4 vCPUs (AMD EPYC)."]}}